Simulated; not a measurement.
{"formula": "AuInSe2", "space_group": "I-42m", "property": "relaxed structure and formation energy", "method": {"name": "r²SCAN+rVV10", "program": "our DFT code", "known_error": "On compounds with a large volume per atom in our tests, it missed measured formation enthalpies by 0.06 eV per atom and volumes by 1.7% on average. Its competing phases and elements may have used any of our builds. Put on one zero, their energies agreed within 0.13 meV per atom in nine of ten, but about one magnetic run in fifty ended in another state."}, "notes": ["A learned potential took the relaxation's first steps, and DFT finished it. No distortion of lower symmetry was looked for, except any that an order of spins or orbitals brings, so the crystal may be unstable against one.", "The values with spin–orbit coupling rest on a further run, with no atom moved. All the others leave it out. In our tests on six compounds, our DFT code and VASP differed by 0.01 eV per atom on average in the coupling's effect on the formation energy.", "The hull is built from a list of measured and predicted phases of these elements, in the same method. Most of those were relaxed by a learned potential and then loosely by DFT, which in a few left the potential's cell as it was.", "In our tests the cohesive energies of 22 transition metals missed by 0.4 eV per atom on average, and a compound carries its elements' errors in proportion.", "The formation energy is relative to fcc Au, fcc In and trigonal Se.", "The gap in r²SCAN+rVV10 is typically 20 to 30% too narrow, by our tests.", "With spin–orbit coupling a gap in r²SCAN+rVV10 is usually too narrow, so it needn't be nearer the real one than the gap without."], "values": {"formation_energy_eV_per_atom": -0.428, "energy_above_hull_meV_per_atom": 16, "cohesive_energy_eV_per_atom": 3.39, "band_gap_eV": 1.8, "gap_is_direct": false, "least_direct_gap_eV": 2.17, "density_g_per_cm3": 7.04, "volume_Å3_per_atom": 27.71, "magnetic_order": "none", "formation_energy_with_spin_orbit_eV_per_atom": -0.417, "band_gap_with_spin_orbit_eV": 1.68, "least_direct_gap_with_spin_orbit_eV": 2.11, "dimensions_of_bonding": 3, "is_polar": false, "nearest_neighbours_Å": {"Au–Se": 2.42, "In–Se": 2.65}, "neighbours": {"Au": "2 Se at 2.42 Å (169° apart) and 1 Au at 2.85 Å", "In": "4 Se at 2.65 Å [InSe₄ tetrahedron, angles 104 to 112°]", "Se": "1 Au at 2.42 Å and 2 In at 2.65 Å"}, "shortest_distances_of_other_pairs_Å": {"Au–In": 3.45}, "lowest_mixture_of_other_formulas": [{"formula": "In2Se3", "space_group": "I4_1/amd", "share_of_atoms": 0.625, "formation_energy_eV_per_atom": -0.674, "structure_is_by_analogy": true}, {"formula": "AuSe", "space_group": "C2/m", "share_of_atoms": 0.25, "formation_energy_eV_per_atom": -0.088, "structure_is_from": "the Materials Project"}, {"formula": "Au", "share_of_atoms": 0.125}], "energy_above_that_mixture_meV_per_atom": 16}, "structure": {"cell": {"a": 5.805, "c": 13.158}, "sites": [["Au", "4e", 0, 0, 0.1083], ["In", "4d", 0, 0.5, 0.25], ["Se", "8i", 0.2061, 0.2061, 0.3745]], "relaxed_in": "r²SCAN+rVV10", "before_relaxation": {"source": "a calculated one from the Open Quantum Materials Database", "space_group": "I-42m", "cell": {"a": 5.904, "c": 13.708}, "sites": [["Au", "4e", 0, 0, 0.1079], ["In", "4d", 0, 0.5, 0.25], ["Se", "8i", 0.2089, 0.2089, 0.3702]]}}, "notes_on_the_results": {"notes": ["Through its 4 Se, In shares corners with 4 In (In–Se–In 101°). That count leaves out Au.", "Another structure of this formula, one built by analogy with a form of AgInSe₂, in space group I-42d, lies 92 meV per atom above the crystal.", "The relaxed crystal is itself among the listed phases, one from OQMD.", "No moments survive from a start with parallel spins.", "The band gap is indirect, from a point near k = (0.21, 0, 1) to Γ. The least direct gap lies at Γ. Here k is in the reciprocal axes of the conventional cell."]}, "run_times": {"relaxation_and_ground_state": ["The learned potential PET-MAD, first guess at the structure, which DFT may not use (8 atoms): 9 s on 4 vCPUs (Intel Xeon).", "Our DFT code, r²SCAN+rVV10 single point, 3 runs (8 atoms): from 7 s (32 k-points) to 14 s (200 k-points) on 4 vCPUs (AMD EPYC), summing to 34 s.", "Our DFT code, r²SCAN+rVV10 relaxation (8 atoms, 36 k-points, 6 steps): 16 s on 4 vCPUs (AMD EPYC).", "Our DFT code, r²SCAN+rVV10 single point with band energies, 3 runs (8 atoms, 75 k-points): from 12 s (bands at 20 k-points) to 18 s (bands at 50 k-points) on 4 vCPUs (AMD EPYC), summing to 43 s.", "Our DFT code, r²SCAN+rVV10+SOC single point with band energies, 2 runs (8 atoms, 32 k-points): 12 s (bands at 9 k-points) and 15 s (with a search for the band edges over many further k-points) on 16 vCPUs (AMD EPYC).", "Together these used 14 vCPU-minutes."]}}